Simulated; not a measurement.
{"formula": "Zn2CrF6", "space_group": "P2_1/c", "property": "magnetic ordering temperature, exchange couplings and magnons", "method": {"name": "r²SCAN+U (U = 1 eV on Cr) fit to collinear orders' energies, with a classical Monte Carlo", "program": "The DFT code and UppASD 6.0.2", "known_error": "On oxides and fluorides with a U it was mostly too low, and came within a quarter of the measured ordering temperature for 7 of 9 in our first test but only 1 of 11 in a second, where it gave 0.1 to 2 times the measured one, and it was far too high for a ferromagnetic iodide."}, "notes": ["These values belong to the calculated collinear order, which may well not be the real one, and another order would have others.", "The couplings are from the energies of collinear orders, with the relaxed crystal held. 17 runs were made, in cells of up to 36 atoms. The k-meshes have 24 to 48 points.", "The Curie–Weiss temperature is much rougher than an ordering temperature, and can have the wrong sign where couplings compete.", "A coupling's neighbours are the number of such pairs that an atom of its first site has, on average.", "With the same couplings, quantum spins S would have mean-field and Curie–Weiss temperatures (S + 1)/S times as large as these classical ones.", "With a U the couplings and magnons may still be too strong. Classical spins order too low, which can hide that in the temperature.", "The remaining notes are on the crystal's structure and ground state.", "In our tests on five chlorides and bromides, the gap in r²SCAN with a U was up to 1.5 eV too narrow. We have tested no fluoride, whose gap may be several eV too narrow.", "r²SCAN+U can choose the wrong magnetic order, or give one to a crystal that really has none."], "caution": "The crystal's structure or ground state is in some doubt; see the notes after the results.", "values": {"curie_temperature_K": 1.5, "mean_field_temperature_K": 1.9, "curie_weiss_temperature_K": 1.9, "model_keeps_the_order": true, "magnon_bandwidth_meV": 0.34, "spin_wave_stiffness_meV_Å2": 1.2, "exchange_stiffness_pJ_per_m": 0.02, "mean_spins_with_what_they_induce_μB": {"Cr": 4.0}, "chief_couplings": [{"pair": "Cr–Cr", "distance_Å": 4.71, "neighbours": 2, "J_meV": 0.05}, {"pair": "Cr–Cr", "distance_Å": 5.36, "neighbours": 2, "J_meV": 0.02}, {"pair": "Cr–Cr", "distance_Å": 5.6, "neighbours": 4, "J_meV": 0.02}, {"pair": "Cr–Cr", "distance_Å": 5.86, "neighbours": 4, "J_meV": 0.06}, {"pair": "Cr–Cr", "distance_Å": 7.13, "neighbours": 2, "J_meV": 0.01}, {"pair": "Cr–Cr", "distance_Å": 8.98, "neighbours": 2, "J_meV": 0.01}]}, "structure": {"cell": {"a": 5.359, "b": 4.705, "c": 10.171, "beta": 118.19}, "sites": [["Zn", "4e", 0.3223, 0.0329, 0.8145], ["Cr", "2a", 0, 0, 0], ["F", "4e", 0.0043, 0.2079, 0.1752], ["F", "4e", 0.3337, 0.1901, 0.0047], ["F", "4e", 0.3623, 0.7227, 0.1754]], "relaxed_in": "r²SCAN+U (U = 1 eV on Cr)", "starting_structure": "a calculated one from the Alexandria database"}, "ground_state": {"method": "r²SCAN+U", "program": "dft", "energy_above_hull_meV_per_atom": 80, "magnetic_order": "ferromagnetic", "kind_of_order_is_decided_in_this_method": false}, "notes_on_the_results": {"notes": ["They are fitted to E = −Σ J e·e over pairs of unit vectors, so a positive J favours parallel spins. There are 6 couplings, out to 9.0 Å, which take in those of longer bonds. The fit has no separate term for 3 bonds within that reach, the shortest at 7.13 Å, so their couplings are either missing or taken in by others. The fit misses the energies by 0.00 meV per spin, where those energies span 0.34 meV per spin.", "All of one atom's couplings add up to: Cr +0.49 meV.", "In the model this order is stable against every small turn, so no spiral, canting or other order lies lower.", "The magnons are from linear spin-wave theory without anisotropy. Their stiffness is the geometric mean of three principal values that run from 0.71 to 2.2 meV Å².", "The remaining notes are on the crystal's structure and ground state.", "The magnetic order is undecided, since the lowest states are too close to rank with confidence.", "The gap depends on the order: in r²SCAN+U and on the same k-points, another state, with opposed spins and no net moment, has a gap that is 0.06 eV wider."]}, "run_times": {"this_property": ["r²SCAN+U single point, 16 runs (spin-polarised): from 9 s to 22 s (both of those: 36 atoms, 24 k-points) on 16 vCPUs (AMD EPYC), summing to 3.8 min.", "r²SCAN+U single point (18 atoms, 48 k-points, spin-polarised): 18 s on 4 vCPUs (AMD EPYC).", "UppASD, classical Heisenberg Monte Carlo temperature scan with the model's ground state and spin waves (2 spins and 16 couplings per cell, supercells of some thousands of spins): 31 s on 16 vCPUs (AMD EPYC).", "Together these used 70 vCPU-minutes."]}}